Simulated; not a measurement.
{"formula": "LaVI5O16", "space_group": "P2_1/c", "property": "magnetic order and moments", "units": {"net spin moment": "μB per formula unit", "spin moment of V": "μB"}, "notes": ["An atom's calculated moment is the spin within a sphere whose radius is about 0.4 of its shortest bond. That isn't what is measured: in an ionic crystal it leaves out part of the ion's spin, a tenth in one test. So no difference from a measured moment is worked out.", "A ground state's magnetic order is among collinear orders.", "A ground state's net spin moment is of the spins alone.", "A ground state's spin moment of V is of the spin within an atomic sphere.", "A hybrid's magnetic order is among a few collinear orders from r²SCAN's search.", "The starting structure is a measured one from the Crystallography Open Database, with 92 atoms in the primitive cell.", "The ground states with a U are in PBE+U (U = 2.4 eV on V).", "Each ground state has the lowest of a few collinear magnetic orders, which needn't be the real crystal's.", "A method without structure_from relaxed the crystal itself. Its time sums all of its runs on this crystal, with any search of magnetic orders. A method with structure_from starts from that ground state, whose runs its time leaves out, and so does one with relaxed_again_from, which then relaxes the crystal by its own method. Runs on elements and free atoms, which many crystals share, are mostly left out too. Machines differ, so like runs' times can differ severalfold. K-points are counted before symmetry."], "calculated": {"the local density approximation": [{"method": "LDA", "program": "our DFT code", "qualified_as": {"magnetic order": "undecided"}, "values": {"magnetic order": "ferromagnetic", "net spin moment": 1.0, "spin moment of V": 0.61}, "vCPU_hours": 10, "longest_run": "Our DFT code, LDA single point with band energies (92 atoms, 36 k-points, bands at 90 k-points, spin-polarised): 7.7 min on 16 vCPUs (Intel Xeon)"}], "GGAs": [{"method": "BLYP", "program": "our DFT code", "qualified_as": {"magnetic order": "undecided"}, "values": {"magnetic order": "ferromagnetic", "net spin moment": 1.0, "spin moment of V": 0.65}, "vCPU_hours": 7.0, "longest_run": "Our DFT code, BLYP relaxation (92 atoms, 18 k-points, spin-polarised, 11 steps): 5.5 min on 16 vCPUs (Intel Xeon)"}, {"method": "PBE", "program": "our DFT code", "qualified_as": {"magnetic order": "undecided"}, "values": {"magnetic order": "ferromagnetic", "net spin moment": 1.0, "spin moment of V": 0.65}, "vCPU_hours": 10.0, "longest_run": "Our DFT code, PBE relaxation (92 atoms, 18 k-points, spin-polarised, 10 steps): 5.2 min on 16 vCPUs (Intel Xeon)"}, {"method": "PBEsol", "program": "our DFT code", "qualified_as": {"magnetic order": "undecided"}, "values": {"magnetic order": "ferromagnetic", "net spin moment": 1.0, "spin moment of V": 0.64}, "vCPU_hours": 11, "longest_run": "Our DFT code, PBEsol single point (92 atoms, 36 k-points, spin-polarised): 6.3 min on 16 vCPUs (Intel Xeon)"}, {"method": "revPBE", "program": "our DFT code", "qualified_as": {"magnetic order": "undecided"}, "values": {"magnetic order": "ferromagnetic", "net spin moment": 1.0, "spin moment of V": 0.66}, "vCPU_hours": 7.2, "longest_run": "Our DFT code, revPBE relaxation (92 atoms, 18 k-points, spin-polarised, 10 steps): 4.8 min on 16 vCPUs (Intel Xeon)"}, {"method": "RPBE", "program": "our DFT code", "qualified_as": {"magnetic order": "undecided"}, "values": {"magnetic order": "ferromagnetic", "net spin moment": 1.0, "spin moment of V": 0.66}, "vCPU_hours": 8.5, "longest_run": "Our DFT code, RPBE relaxation (92 atoms, 18 k-points, spin-polarised, 11 steps): 5.6 min on 16 vCPUs (Intel Xeon)"}], "GGAs with dispersion forces": [{"method": "BEEF-vdW", "program": "VASP 6.6.1", "qualified_as": {"magnetic order": "undecided"}, "values": {"magnetic order": "ferromagnetic", "net spin moment": 1.0, "spin moment of V": 0.69}}, {"method": "PBE+D3", "program": "our DFT code", "qualified_as": {"magnetic order": "undecided"}, "values": {"magnetic order": "ferromagnetic", "net spin moment": 1.0, "spin moment of V": 0.65}, "vCPU_hours": 10, "longest_run": "Our DFT code, PBE+D3 relaxation (92 atoms, 18 k-points, spin-polarised, 11 steps): 5.0 min on 16 vCPUs (Intel Xeon)"}, {"method": "revPBE+D3", "program": "our DFT code", "qualified_as": {"magnetic order": "undecided"}, "values": {"magnetic order": "ferromagnetic", "net spin moment": 1.0, "spin moment of V": 0.66}, "vCPU_hours": 9.8, "longest_run": "Our DFT code, revPBE+D3 relaxation (92 atoms, 18 k-points, spin-polarised, 11 steps): 4.8 min on 16 vCPUs (Intel Xeon)"}, {"method": "vdW-DF2", "program": "VASP 6.6.1", "qualified_as": {"magnetic order": "undecided"}, "values": {"magnetic order": "ferromagnetic", "net spin moment": 1.0, "spin moment of V": 0.67}}], "meta-GGAs": [{"method": "LAK", "program": "VASP 6.6.1", "qualified_as": {"magnetic order": "undecided"}, "values": {"magnetic order": "ferromagnetic", "net spin moment": 1.0, "spin moment of V": 0.73}}, {"method": "MS2", "program": "VASP 6.6.1", "qualified_as": {"magnetic order": "undecided"}, "values": {"magnetic order": "ferromagnetic", "net spin moment": 1.0, "spin moment of V": 0.7}}, {"method": "r²SCAN", "program": "our DFT code", "qualified_as": {"magnetic order": "undecided"}, "values": {"magnetic order": "ferromagnetic", "net spin moment": 1.0, "spin moment of V": 0.7}, "vCPU_hours": 12, "longest_run": "Our DFT code, r²SCAN single point with band energies (92 atoms, 24 k-points, bands at 31 k-points, spin-polarised): 7.8 min on 16 vCPUs (Intel Xeon)"}, {"method": "r²SCAN+D3", "program": "our DFT code", "qualified_as": {"magnetic order": "undecided"}, "values": {"magnetic order": "ferromagnetic", "net spin moment": 1.0, "spin moment of V": 0.7}, "vCPU_hours": 11, "longest_run": "Our DFT code, r²SCAN+D3 single point (92 atoms, 24 k-points, spin-polarised): 6.7 min on 16 vCPUs (Intel Xeon)"}, {"method": "r²SCAN+D4", "program": "our DFT code", "qualified_as": {"magnetic order": "undecided"}, "values": {"magnetic order": "ferromagnetic", "net spin moment": 1.0, "spin moment of V": 0.7}, "vCPU_hours": 9.7, "longest_run": "Our DFT code, r²SCAN+D4 single point with band energies (92 atoms, 24 k-points, bands at 30 k-points, spin-polarised): 6.3 min on 16 vCPUs (Intel Xeon)"}, {"method": "r²SCAN+rVV10", "program": "our DFT code", "qualified_as": {"magnetic order": "undecided"}, "values": {"magnetic order": "ferromagnetic", "net spin moment": 1.0, "spin moment of V": 0.7}, "vCPU_hours": 13, "longest_run": "Our DFT code, r²SCAN+rVV10 single point (92 atoms, 36 k-points, spin-polarised): 9.9 min on 16 vCPUs (Intel Xeon)"}, {"method": "SCAN", "program": "VASP 6.6.1", "qualified_as": {"magnetic order": "undecided"}, "values": {"magnetic order": "ferromagnetic", "net spin moment": 1.0, "spin moment of V": 0.71}}], "functionals with a Hubbard U": [{"method": "PBE+U", "program": "our DFT code", "qualified_as": {"magnetic order": "undecided"}, "values": {"magnetic order": "ferromagnetic", "net spin moment": 1.0, "spin moment of V": 0.71}, "vCPU_hours": 9.1, "longest_run": "Our DFT code, PBE+U relaxation (92 atoms, 6 k-points, spin-polarised, 10 steps): 3.6 min on 16 vCPUs (Intel Xeon)"}, {"method": "PBEsol with its own U and V", "program": "our DFT code", "structure_from": "r²SCAN", "calculation": "linear response for U and V", "magnetic_order_of_its_ground_state": "ferromagnetic, undecided", "values": {"spin moment of V": 0.73}, "vCPU_hours": 140, "longest_run": "Our DFT code, PBEsol+U+V self-consistent Hubbard parameters by DFPT with ground states and bands (92 atoms, 2 k-points, 2-point q-mesh, spin-polarised): 2.3 h on 60 vCPUs (AMD EPYC)"}], "hybrid functionals": [{"method": "B3LYP", "program": "our DFT code", "qualified_as": {"magnetic order": "undecided"}, "values": {"magnetic order": "ferromagnetic", "net spin moment": 1.0, "spin moment of V": 0.7}, "vCPU_hours": 47, "longest_run": "Our DFT code, B3LYP single point (92 atoms, 2 k-points, spin-polarised): 19 min on 32 vCPUs (Intel Xeon)"}, {"method": "HSE06", "program": "our DFT code", "qualified_as": {"magnetic order": "undecided"}, "values": {"magnetic order": "ferromagnetic", "net spin moment": 1.0, "spin moment of V": 0.71}, "vCPU_hours": 50, "longest_run": "Our DFT code, HSE06 single point (92 atoms, 2 k-points, spin-polarised): 24 min on 32 vCPUs (AMD EPYC)"}, {"method": "HSE06+D3", "program": "our DFT code", "qualified_as": {"magnetic order": "undecided"}, "values": {"magnetic order": "ferromagnetic", "net spin moment": 1.0, "spin moment of V": 0.71}, "vCPU_hours": 54, "longest_run": "Our DFT code, HSE06+D3 single point (92 atoms, 2 k-points, spin-polarised): 29 min on 32 vCPUs (AMD EPYC)"}, {"method": "HSEsol", "program": "our DFT code", "qualified_as": {"magnetic order": "undecided"}, "values": {"magnetic order": "ferromagnetic", "net spin moment": 1.0, "spin moment of V": 0.7}, "vCPU_hours": 823, "longest_run": "Our DFT code, HSEsol single point with band energies, unfinished (92 atoms, 4 k-points, bands at 1 k-point, spin-polarised): 10 h on 32 vCPUs (AMD EPYC)"}, {"method": "PBE0", "program": "our DFT code", "qualified_as": {"magnetic order": "undecided"}, "values": {"magnetic order": "ferromagnetic", "net spin moment": 1.0, "spin moment of V": 0.71}, "vCPU_hours": 55, "longest_run": "Our DFT code, PBE0 single point (92 atoms, 2 k-points, spin-polarised): 29 min on 32 vCPUs (Intel Xeon)"}, {"method": "r²SCAN0", "program": "our DFT code", "qualified_as": {"magnetic order": "undecided"}, "values": {"magnetic order": "ferromagnetic", "net spin moment": 1.0, "spin moment of V": 0.73}, "vCPU_hours": 58, "longest_run": "Our DFT code, r²SCAN0 single point (92 atoms, 2 k-points, spin-polarised): 28 min on 32 vCPUs (Intel Xeon)"}, {"method": "r²SCANh", "program": "our DFT code", "qualified_as": {"magnetic order": "undecided"}, "values": {"magnetic order": "ferromagnetic", "net spin moment": 1.0, "spin moment of V": 0.72}, "vCPU_hours": 48, "longest_run": "Our DFT code, r²SCANh single point (92 atoms, 2 k-points, spin-polarised): 23 min on 32 vCPUs (Intel Xeon)"}]}, "without_a_value": [{"methods": ["AM05 in VASP", "rev-vdW-DF2 in VASP", "optB86b-vdW in VASP", "optB88-vdW in VASP", "vdW-DF-cx in VASP", "vdW-DF3-opt2 in VASP", "rVV10 in VASP", "PBEsol in VASP", "r²SCAN in VASP", "PBE in VASP", "revTPSS in VASP"], "why": "It gave no result. It was stopped before it finished."}, {"methods": ["r²SCAN in ABINIT"]}, {"methods": ["r²SCAN-L in VASP"], "why": "Our set-up doesn't run it."}, {"methods": ["OFR2 in VASP"], "why": "Our set-up doesn't run it."}, {"methods": ["linear response for U and V in r²SCAN"], "why": "Our set-up doesn't run it: At this cell's size and symmetry, the linear response could outlast the time that a run is given here."}]}